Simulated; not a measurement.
{"formula": "K4CaCe3S8", "space_group": "R-3m", "property": "Bader charges", "method": {"name": "r²SCAN+rVV10, with Bader's analysis of the density", "program": "our DFT code", "known_error": "In our tests on over 100 crystals, our DFT code's and VASP's mean charges of an element differed by 0.01 e in the median, and by about 0.3 e at most, in perchlorates, where our DFT code's match a calculation with all the electrons."}, "notes": ["A Bader charge is not an oxidation state: in a salt it's usually smaller, and in an alloy it also counts how the atoms share the space.", "Our own script averages the atoms' charges, and gives any maximum of the density on a bond between two like atoms of a non-metal or metalloid to those atoms.", "Electrons between the atoms, as in an electride, count as an atom's unless the density has a maximum there.", "The remaining notes are on the crystal's structure and ground state.", "r²SCAN leaves the 4f electron of trivalent Ce at the Fermi level, which can make an insulator a metal. A partly filled 4f shell has several states in r²SCAN, and a calculation can end in one that is up to 0.1 eV per atom above the lowest.", "r²SCAN+rVV10 can give a metal moments that are too large, or that the real one lacks, and can choose the wrong order."], "caution": "The crystal's structure or ground state is in some doubt; see the notes after the results.", "structure": {"cell": {"a": 8.315, "c": 21.725}, "sites": [["K", "3a", 0, 0, 0], ["K", "9e", 0.5, 0, 0], ["Ca", "3b", 0, 0, 0.5], ["Ce", "9d", 0.5, 0, 0.5], ["S", "6c", 0, 0, 0.2365], ["S", "18h", 0.1637, 0.8363, 0.0978]], "relaxed_in": "r²SCAN+rVV10", "starting_structure": "a calculated one from the Alexandria database"}, "values": {"mean_charges_e": {"K": 0.81, "Ca": 1.52, "Ce": 1.94, "S": -1.32}, "mean_basin_volumes_Å3": {"K": 21.1, "Ca": 13.6, "Ce": 19.7, "S": 34.5}}, "ground_state": {"method": "r²SCAN+rVV10", "program": "our DFT code", "energy_above_hull_meV_per_atom": 0, "magnetic_order": "ferromagnetic", "kind_of_order_is_decided_in_this_method": false}, "notes_on_the_results": {"notes": ["The remaining notes are on the crystal's structure and ground state.", "The magnetic order is undecided, since the lowest states are too close to rank with confidence.", "The ground state's Fermi level lies less than 0.1 eV above a gap of about 1.3 eV, with 2 electrons between them for every 16 atoms, and less than 0.1 eV below a gap of about 0.7 eV, with 1 hole between them for every 16 atoms."]}, "run_times": {"this_property": ["Our DFT code, r²SCAN+rVV10 single point with Bader charges (16 atoms, 8×8×8 k-mesh, spin-polarised): 2.0 min on 16 vCPUs (Intel Xeon)."]}}